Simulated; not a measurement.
{"formula": "Rb3K3HgBr8", "space_group": "R-3m", "property": "spin–orbit splittings at the band edges", "method": {"name": "r²SCAN with spin–orbit coupling", "program": "dft", "known_error": "In our tests on 11 semiconductors with no atom heavier than tellurium, r²SCAN's split-off energies were typically 5% under the measured ones (in Carrier and Wei, arXiv:cond-mat/0403409), while its gaps are usually too narrow, and its spin splittings have had only one test against measurement (Sakano et al., arXiv:1205.3005)."}, "notes": ["The bands, and so the gap, were made self-consistent with spin–orbit coupling, with no atom moved.", "The crystal has an inversion, which with time reversal keeps every level twofold, so no band's spins are split.", "Coordinates of k are in the reciprocal axes of the conventional cell.", "The remaining notes are on the crystal's structure and ground state.", "The gap of a halide in r²SCAN+rVV10 is typically 25 to 35% too narrow, by our tests."], "values": {"r²SCAN_gap_without_the_coupling_eV": 2.73, "r²SCAN_gap_with_the_coupling_eV": 2.69, "valence_top_at": "zone-boundary point k = (0, 0.5, 1)", "conduction_bottom_at": "Γ", "valence_spin_splitting_meV": 0, "valence_spin_splitting_coefficient_α_eV_Å": 0, "conduction_spin_splitting_meV": 0, "conduction_spin_splitting_coefficient_α_eV_Å": 0}, "structure": {"cell": {"a": 9.265, "c": 23.424}, "sites": [["Rb", "9d", 0.5, 0, 0.5], ["K", "9e", 0.5, 0, 0], ["Hg", "3a", 0, 0, 0], ["Br", "6c", 0, 0, 0.2545], ["Br", "18h", 0.1468, 0.8532, 0.0695]], "relaxed_in": "r²SCAN+rVV10", "starting_structure": "a calculated one from the Alexandria database"}, "ground_state": {"method": "r²SCAN+rVV10", "program": "dft", "energy_above_hull_meV_per_atom": 35, "magnetic_order": "none"}, "notes_on_the_results": {"notes": ["Without the coupling, neither edge is a threefold level that lies clear of the other bands, so no split-off energy is given."]}, "run_times": {"this_property": ["r²SCAN single point, 2 runs (15 atoms): 9 s (16 k-points) and 20 s (4×4×4 k-mesh) on 4 vCPUs (Intel Xeon).", "r²SCAN single point with band energies (15 atoms, 16 k-points, bands at 30 k-points): 10 s on 16 vCPUs (Intel Xeon).", "r²SCAN single point with band energies (15 atoms, 16 k-points, bands at 21 k-points): 25 s on 4 vCPUs (Intel Xeon).", "r²SCAN+SOC single point with band energies (15 atoms, 16 k-points, with a search for the band edges over many further k-points): 18 s on 16 vCPUs (Intel Xeon).", "Together these used 11 vCPU-minutes."]}}